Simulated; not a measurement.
{"formula": "MgPd5P", "space_group": "P4/mmm", "property": "optical response and colour of a metal", "method": {"name": "r²SCAN", "program": "dft", "known_error": "In our tests on 21 metals, its reflectance near 633 nm missed the measured one by 4 percentage points in the median, but by 19 to 28 in copper, TiN and AuAl₂, and in an earlier test by 38 in VN."}, "notes": ["The spectrum is that of independent particles, without local fields or spin–orbit coupling. The free electrons' damping isn't calculated, but taken as 0.1 eV. The transitions between bands are smeared by 0.1 eV, and their lifetimes, which would smooth peaks and dips, are left out.", "A reflectance is a flat surface's at normal incidence, and the colour is that of its mirror reflection in daylight. They and ε are means over polarisations. The film is free-standing and has that mean ε, and the sunlight is AM1.5G. The sphere is far smaller than the wavelength, and a value for a range is a mean over photon energy.", "The lowest plasmon is taken as the first energy at which ε₁ rises through zero with an ε₂ under 2, or under 5 if that zero is sharp. The strongest peak of energy loss can lie far higher. Over 8 eV ε₁ often grazes zero, so the plasmon can be many eV wide, and another zero could have counted. Its energy hasn't been tested against measurement."], "structure": {"cell": {"a": 3.907, "c": 6.909}, "sites": [["Mg", "1a", 0, 0, 0], ["Pd", "1c", 0.5, 0.5, 0], ["Pd", "4i", 0, 0.5, 0.2962], ["P", "1d", 0.5, 0.5, 0.5]], "relaxed_in": "r²SCAN", "starting_structure": "a calculated one from the Materials Project"}, "values": {"unscreened_plasma_energy_of_free_electrons_eV": 4.21, "least_unscreened_plasma_energy_over_polarisations_eV": 3.94, "polarisation_of_plasmon_and_onset": "along c", "lowest_plasmon_eV": 17.25, "interband_onset_eV": null, "reflectance_percent": {"450 nm": 56, "550 nm": 60, "633 nm": 62, "650 nm": 61}, "permittivity_at_633_nm": {"ε1": -4.7, "ε2": 26}, "interband_ε2": {"0.5 eV": 18, "0.75 eV": 39, "1 eV": 35, "1.25 eV": 36, "1.5 eV": 28, "2 eV": 25, "3 eV": 13, "5 eV": 4.4}, "plasmonic_quality_−ε1/ε2_at_633_nm": 0.18, "colour_CIELAB": {"L*": 82, "a*": 1, "b*": 3, "C*": 3}, "sunlight_absorbed_by_an_opaque_piece_percent": 40, "daylight_through_a_10_nm_film_percent": 20, "width_of_hyperbolic_range_eV": 0.0, "absorption_of_a_small_sphere_in_water_um2_per_um3": {"400 to 700 nm": 15, "700 to 1350 nm": 4.4}, "mean_interband_ε2_from_800_to_2500_nm": 33}, "ground_state": {"method": "r²SCAN", "program": "dft", "energy_above_hull_meV_per_atom": 0, "magnetic_order": "none"}, "notes_on_the_results": {"notes": ["The free electrons' plasma energy is 4.21 eV (3.9 across c and 4.7 along c). The plasmon is given for light polarised along c, where the crystal conducts best. That polarisation's ε₁ first rises through zero at 0.75 eV, but with an ε₂ of 21 that is too damped to count as a plasmon. The lowest zero that is sharp, or has little loss, is the plasmon at 17.25 eV.", "Up to 8 eV, the mean ε₂ of the transitions between bands has a local peak of 39 at 0.8 eV. For light polarised along c, the ε₂ of the transitions between bands is already over 1 at 0.3 eV, the lowest energy that is looked at, so no onset is given. A clear window, in which it stays under 1 just above the plasmon, is looked for only where the plasmon lies under 5 eV.", "At 633 nm, by axis, ε is −8.4 + 27i across c and 2.6 + 26i along c. Depending on the polarisation, it reflects 65% across c and 56% along c, a contrast of 8 points by the unrounded values.", "Between 0.5 and 5 eV, a small sphere of it in water absorbs with its most prominent peak at 4.88 eV, where its cross-section for each volume is 95 μm² per μm³ and ε is −1.9 + 4.6i for the polarisation that absorbs most. The sphere's plasmon needs ε₁ near −3.5 and a small ε₂.", "From 6.06 eV to 6.88 eV, ε₁ is negative for one polarisation and positive for another, and that is the widest of several such stretches. But to count as hyperbolic it has to be larger in size than ε₂ in both, and no such range is 0.05 eV wide. Within that stretch it comes nearest at 6.38 eV, where ε is −0.45 + 4.0i across c and 0.47 + 4.1i along c."]}, "run_times": {"this_property": ["r²SCAN single point with independent-particle optics (7 atoms, 576 k-points, 58 empty bands): 5.8 min on 4 vCPUs (AMD EPYC)."]}}